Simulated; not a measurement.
{"formula": "Bi6AsO12", "space_group": "R-3", "property": "electric field gradients and quadrupole couplings", "method": {"name": "r²SCAN", "program": "dft", "known_error": "In our tests on 74 crystals, 83 quadrupole couplings of various elements lay typically 10% from the measured ones, and within 25% four times in five, though small ones can be far off."}, "notes": ["The gradients are for atoms at rest. Vzz is the tensor's principal value of largest size. A coupling is the size of eQVzz/h, for the isotope's tabulated quadrupole moment Q (Stone, IAEA, INDC(NDS)-0833, 2021, and for Bi arXiv:2503.19488). A site's number counts its element's sites in the structure's order. The gradients are calculated with harder PAW data than usual, which can change the gradients at elements other than Bi by about a tenth.", "Spin–orbit coupling is left out, which can move the gradients at and beside Bi. In our tests it moved some heavy elements' by next to nothing, and Bi's in Bi₂Se₃ by over half."], "caution": "Some of these results are doubtful; see the notes after them.", "values": {"sites": {"Bi": {"Vzz_1e21_V_per_m2": 18.0, "asymmetry": 0.96, "Vzz_axis": "at 75° to its shortest bond (to O)", "isotope": "209Bi", "quadrupole_coupling_size_MHz": 184, "highest_NQR_line_MHz": 28.2}, "As": {"Vzz_1e21_V_per_m2": 0.58, "asymmetry": 0.0, "isotope": "75As", "quadrupole_coupling_size_MHz": 4.37, "highest_NQR_line_MHz": 2.19}, "O1": {"Vzz_1e21_V_per_m2": -5.9, "asymmetry": 0.6, "isotope": "17O", "quadrupole_coupling_size_MHz": 3.65, "highest_NQR_line_MHz": 1.03}, "O2": {"Vzz_1e21_V_per_m2": 11.8, "asymmetry": 0.32, "isotope": "17O", "quadrupole_coupling_size_MHz": 7.3, "highest_NQR_line_MHz": 2.15}}}, "structure": {"cell": {"a": 10.221, "c": 9.262}, "sites": [["Bi", "18f", 0.0488, 0.244, 0.6619], ["As", "3a", 0, 0, 0], ["O", "18f", 0.0404, 0.2073, 0.3914], ["O", "18f", 0.0426, 0.1693, 0.889]], "relaxed_in": "r²SCAN", "starting_structure": "a calculated one from the Alexandria database"}, "ground_state": {"method": "r²SCAN", "program": "dft", "energy_above_hull_meV_per_atom": 111, "magnetic_order": "none"}, "notes_on_the_results": {"notes": ["By Löwdin's projections, Bi's p orbital along the axis of Vzz holds 0.52 electrons, and the two across it 0.56 each on average. These counts move charge from anions to cations, so they compare only between sites with like neighbours, and to about 0.03 electron. In our tests an imbalance of under 0.2 electron followed the gradient poorly.", "At As, O1 and O2, a coarser mesh of k-points may change the gradient by up to a quarter, or by 0.04 × 10²¹ V/m² where it is small.", "Where the asymmetry is near 1, Vzz's sign and axis say little.", "The remaining notes are on the crystal's structure and ground state.", "The ground state's Fermi level lies about 0.2 eV below a gap of about 2.8 eV, with 1 hole between them for every 19 atoms."]}, "run_times": {"this_property": ["r²SCAN single point with electric field gradients, 2 runs (19 atoms, 800 eV cutoff): 19 s (325 k-points) and 46 s (800 k-points) on 16 vCPUs (AMD EPYC).", "r²SCAN single point (19 atoms, 325 k-points): 11 s on 16 vCPUs (AMD EPYC).", "Together these used 20 vCPU-minutes."]}}